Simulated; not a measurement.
{"formula": "Ca2Pd4AlGe3", "space_group": "P-4m2", "property": "plasma frequency and Fermi velocity", "method": {"name": "r²SCAN", "program": "The DFT code and BoltzTraP2 26.3.1", "known_error": "In our tests on 28 metals, its plasma frequencies missed the measured ones by 13% in the median and were mostly too high, most of all in the magnets Fe and FeSn, at 1.7 and 2.6 times the measured."}, "notes": ["BoltzTraP2 interpolated the bands from 1768 irreducible k-points. The sums over the Fermi surface are at 300 K, without spin–orbit coupling. The plasma frequency is Drude's, unscreened. All electrons are taken to have one mean free path λ, which isn't calculated. Correlations that make electrons heavier are left out."], "values": {"plasma_frequency_eV": 4.96, "rms_fermi_velocity_1e5_m_per_s": 6.0, "resistivity_times_mean_free_path_1e-16_ohm_m2": 12.4, "lowest_plasma_frequency_eV": 3.79, "highest_plasma_frequency_eV": 5.45, "resistivity_times_mean_free_path_along_best_axis_1e-16_ohm_m2": 10.0, "resistivity_times_mean_free_path_along_worst_axis_1e-16_ohm_m2": 23.4}, "structure": {"cell": {"a": 4.208, "c": 10.518}, "sites": [["Ca", "2g", 0, 0.5, 0.2482], ["Pd", "1a", 0, 0, 0], ["Pd", "1b", 0.5, 0.5, 0], ["Pd", "2g", 0, 0.5, 0.6345], ["Al", "1c", 0.5, 0.5, 0.5], ["Ge", "1d", 0, 0, 0.5], ["Ge", "2g", 0, 0.5, 0.8698]], "relaxed_in": "r²SCAN", "starting_structure": "a calculated one from the Alexandria database"}, "ground_state": {"method": "r²SCAN", "program": "dft", "energy_above_hull_meV_per_atom": 60, "magnetic_order": "none"}, "notes_on_the_results": {"notes": ["The plasma frequency is 5.45 eV in the ab plane and 3.79 along c, with a root mean square of 4.96. On their own k-mesh, these sums have 0.49 states per eV and atom at the Fermi level.", "The resistivity times λ is 10.0 × 10⁻¹⁶ Ω m² in the ab plane and 23.4 along c, with a harmonic mean of 12.4."]}, "run_times": {"this_property": ["r²SCAN single point with band energies (10 atoms, 256 k-points, bands at 50 k-points): 24 s on 4 vCPUs (AMD EPYC).", "r²SCAN single point with band energies, 9 runs (10 atoms, 256 k-points): from 15 s (bands at 126 k-points) to 42 s (bands at 884 k-points) on 16 vCPUs, summing to 4.2 min.", "BoltzTraP2, band interpolation and Boltzmann transport, 5 runs (10 atoms, 8 bands): from 5 s (50 irreducible k-points) to 26 s (1,768 irreducible k-points) on 4 vCPUs (AMD EPYC), summing to 52 s.", "Together these used 73 vCPU-minutes."]}}